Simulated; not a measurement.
{"formula": "Al2W3O12", "space_group": "Pbcn", "property": "the elastic constants, and the bulk, shear and Young's moduli", "method": {"name": "small strains, starting from the crystal as relaxed in r²SCAN+rVV10", "program": "our DFT code", "run_in": "r²SCAN+rVV10", "as_run": ["Our DFT code strained the relaxed crystal, in r²SCAN+rVV10."], "in_general": "The cell is strained slightly along each independent direction, its atoms are relaxed, and the elastic constants are read from the stresses, in the ground state's own method and magnetic order. The moduli are Hill's means for a dense polycrystal at 0 K. They say how a perfect crystal gives at first, and nothing of when it yields or breaks. Our DFT code, VASP or ABINIT gives the forces and stresses, and our own scripts fit the constants to them. Outside our DFT code they also relax the atoms, and they correct VASP's stress for its cutoff."}, "notes": ["Our DFT code strained the relaxed crystal, in r²SCAN+rVV10."], "caution": "Some of these results are doubtful; see the notes after them.", "values": {"bulk_modulus_in_GPa": null, "shear_modulus_in_GPa": null, "Young's_modulus_in_GPa": null}, "structure": {"cell": {"a": 12.472, "b": 9.04, "c": 9.106}, "sites": [["Al", "8d", 0.1205, 0.2503, 0.036], ["W", "4c", 0, 0.522, 0.25], ["W", "8d", 0.1452, 0.0989, 0.3768], ["O", "8d", 0.0192, 0.1772, 0.4203], ["O", "8d", 0.06, 0.3679, 0.8877], ["O", "8d", 0.0998, 0.4068, 0.1718], ["O", "8d", 0.1398, 0.0952, 0.9024], ["O", "8d", 0.1754, 0.1328, 0.1895], ["O", "8d", 0.2436, 0.1779, 0.4925]], "relaxed_in": "r²SCAN+rVV10", "starting_structure": "a calculated one from the Materials Project"}, "notes_on_the_results": {"notes": ["Stiffness: a strain of about 1% moves atoms by up to 0.34 Å, too far for the stresses to be taken as linear in it, so there are no reliable elastic constants. The crystal is very soft along that motion, or unstable. Atoms of the site O3 move furthest, one of them roughly along [10−1], under the strain ε₃ = −1%, ε₆ = +1.5% (x along a and y in the plane of a and b).", "A linear fit to the stresses all the same gives, in GPa, C₁₁ = 83.6, C₁₂ = 11.7, C₁₃ = 4.2, C₂₂ = 140, C₂₃ = 23.9, C₃₃ = 117, C₄₄ = 51.6, C₅₅ = 35.9, C₆₆ = 21.6 (atoms relaxed under strains of about 1%, x along a and y in the plane of a and b). Hill's mean of those gives a bulk modulus of 45.0 GPa and a shear modulus of 39.5 GPa. These numbers may be far off, and don't count as results."]}, "run_times": {"this_calculation": ["Our DFT code, r²SCAN+rVV10 relaxation in a fixed cell for the elastic constants, 6 runs (68 atoms, 24 k-points): from 61 s to 2.1 min (both of those: 5 steps) on 16 vCPUs, summing to 8.6 min."]}}